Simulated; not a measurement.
{"formula": "V3Si", "space_group": "Pm-3n", "property": "relaxed structure and ground state", "method": {"name": "BEEF-vdW", "program": "VASP 6.6.1", "in_general": "The crystal is relaxed with density functional theory in VASP, a plane-wave PAW code, using BEEF-vdW, a nonlocal van der Waals functional that was trained on molecules, solids and surfaces, with spin. DFT starts from a learned potential's guess (PET-MAD or PET-OMat) where that lies near the starting structure, and from the starting structure too where the guess goes far. A few collinear magnetic orders are tried wherever a moment survives, and the relaxation keeps the starting symmetry unless such an order lowers it. All this is at 0 K, for perfectly ordered crystals, without zero-point energy, spin–orbit coupling or a Hubbard U. VASP gives the energies, forces and stresses, and our own optimiser moves the atoms and the cell, with the stress corrected for the finite cutoff."}, "structure": {"cell": {"a": 4.7}, "sites": [["V", "6c", 0.25, 0, 0.5], ["Si", "2a", 0, 0, 0]], "relaxed_in": "BEEF-vdW", "starting_structure": "a measured one from the Crystallography Open Database", "before_relaxation": {"space_group": "Pm-3n", "cell": {"a": 4.732}, "sites": [["V", "6c", 0.25, 0, 0.5], ["Si", "2a", 0, 0, 0]]}}, "values": {"volume_Å3_per_atom": 12.98, "density_g_per_cm3": 5.79, "formation_energy_eV_per_atom": -0.459, "band_gap_eV": 0.0, "magnetic_order": "none"}, "measured": ["Measured at an unlisted temperature: a = 4.732 Å (Kitchingman et al., Journal of Applied Crystallography 12, 473, 1979; COD 2300555). The relaxed volume is 2.0% smaller."], "notes_on_the_results": {"notes": ["Relaxed V₃Si: space group Pm-3n, 8 atoms in the primitive cell, 12.98 Å³ per atom, 5.79 g/cm³", "Neighbours: V has 10 V (2 at 2.35 and 8 at 2.88 Å) and 4 Si at 2.63 Å. Si has 12 V at 2.63 Å [icosahedron].", "Formation energy: −0.459 eV per atom, from bcc V (space group Im-3m) and Si (space group Fd-3m).", "Magnetism: no moments. No lower state came from starting with parallel or opposed spins. The first, coarse run had moments, which died in the relaxation.", "Band gap (BEEF-vdW): none, so it is a metal. The density of states at the Fermi level, averaged over about 0.1 eV, is 1.94 per eV per atom."]}, "run_times": {"this_calculation": ["VASP, BEEF-vdW single point, 6 runs (8 atoms): from 28 s (500 k-points) to 2.2 min (256 k-points, spin-polarised, light settings) on 16 vCPUs, summing to 6.8 min.", "VASP, BEEF-vdW single point, 3 runs (16 atoms, 128 k-points, spin-polarised, light settings): 3.9 to 5.1 min each on 32 vCPUs (AMD EPYC), summing to 14 min.", "The learned potential PET-OMat, finite-difference Hessian to precondition DFT's relaxation, 2 runs (8 atoms): 13 to 16 s each on 4 vCPUs (Intel Xeon).", "VASP, BEEF-vdW relaxation, 2 runs (8 atoms, 256 k-points, spin-polarised): 4.5 min (3 steps) and 6.2 min (4 steps) on 16 vCPUs (AMD EPYC).", "VASP, BEEF-vdW single point with band energies (8 atoms, 500 k-points, bands at 72 k-points): 1.7 min on 16 vCPUs (AMD EPYC).", "Together these used 12 vCPU-hours."]}}